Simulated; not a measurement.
{"formula": "C2H5N11O2", "space_group": "P-1", "property": "electric field gradients and quadrupole couplings", "method": {"name": "r²SCAN+rVV10", "program": "dft", "known_error": "In our tests on 74 crystals, 83 quadrupole couplings of various elements lay typically 10% from the measured ones, and within 25% four times in five, though small ones can be far off."}, "notes": ["The gradients are for atoms at rest. Vzz is the tensor's principal value of largest size. A coupling is the size of eQVzz/h, for the isotope's tabulated quadrupole moment Q (Stone, IAEA, INDC(NDS)-0833, 2021). A site's number counts its element's sites in the structure's order.", "Our tests had no ²H, and no ¹⁴N in a molecule. Where water or a CH₃, NH₃ or NH₄ group turns, a measured coupling is an average, and can be far smaller.", "The remaining notes are on the crystal's structure and ground state.", "In a crystal of molecules, the gap in r²SCAN+rVV10 was typically 35 to 45% narrower than by G₀W₀ in our tests."], "caution": "Some of these results are doubtful; see the notes after them.", "values": {"sites": {"C1": {"Vzz_1e21_V_per_m2": 1.02, "asymmetry": 0.24}, "C2": {"Vzz_1e21_V_per_m2": 1.22, "asymmetry": 0.34}, "H1": {"Vzz_1e21_V_per_m2": 2.21, "asymmetry": 0.09, "isotope": "2H", "quadrupole_coupling_size_MHz": 0.153, "highest_NQR_line_MHz": 0.118}, "H2": {"Vzz_1e21_V_per_m2": 2.68, "asymmetry": 0.3, "isotope": "2H", "quadrupole_coupling_size_MHz": 0.185, "highest_NQR_line_MHz": 0.153}, "H3": {"Vzz_1e21_V_per_m2": 2.22, "asymmetry": 0.11, "isotope": "2H", "quadrupole_coupling_size_MHz": 0.154, "highest_NQR_line_MHz": 0.12}, "H4": {"Vzz_1e21_V_per_m2": 2.45, "asymmetry": 0.06, "isotope": "2H", "quadrupole_coupling_size_MHz": 0.169, "highest_NQR_line_MHz": 0.13}, "H5": {"Vzz_1e21_V_per_m2": 2.48, "asymmetry": 0.21, "isotope": "2H", "quadrupole_coupling_size_MHz": 0.171, "highest_NQR_line_MHz": 0.138}, "O1": {"Vzz_1e21_V_per_m2": -22.5, "asymmetry": 0.63, "isotope": "17O", "quadrupole_coupling_size_MHz": 13.9, "highest_NQR_line_MHz": 3.92}, "O2": {"Vzz_1e21_V_per_m2": -22.4, "asymmetry": 0.63, "isotope": "17O", "quadrupole_coupling_size_MHz": 13.9, "highest_NQR_line_MHz": 3.9}, "N1": {"Vzz_1e21_V_per_m2": -7.49, "asymmetry": 0.82, "Vzz_axis": "at 63° to its shortest bond (to N)", "isotope": "14N", "quadrupole_coupling_size_MHz": 3.7, "highest_NQR_line_MHz": 3.53}, "N2": {"Vzz_1e21_V_per_m2": 7.61, "asymmetry": 0.95, "Vzz_axis": "at 25° to its shortest bond (to N)", "isotope": "14N", "quadrupole_coupling_size_MHz": 3.76, "highest_NQR_line_MHz": 3.71}, "N3": {"Vzz_1e21_V_per_m2": -13.3, "asymmetry": 0.73, "Vzz_axis": "at 70° to the line to its nearest atom, an H", "isotope": "14N", "quadrupole_coupling_size_MHz": 6.55, "highest_NQR_line_MHz": 6.11}, "N4": {"Vzz_1e21_V_per_m2": 7.02, "asymmetry": 0.06, "Vzz_axis": "towards a neighbouring N", "isotope": "14N", "quadrupole_coupling_size_MHz": 3.47, "highest_NQR_line_MHz": 2.66}, "N5": {"Vzz_1e21_V_per_m2": -8.43, "asymmetry": 0.61, "Vzz_axis": "at 53° to its shortest bond (to N)", "isotope": "14N", "quadrupole_coupling_size_MHz": 4.16, "highest_NQR_line_MHz": 3.76}, "N6": {"Vzz_1e21_V_per_m2": -9.13, "asymmetry": 0.49, "Vzz_axis": "at 56° to its shortest bond (to N)", "isotope": "14N", "quadrupole_coupling_size_MHz": 4.51, "highest_NQR_line_MHz": 3.94}, "N7": {"Vzz_1e21_V_per_m2": 6.18, "asymmetry": 0.66, "Vzz_axis": "at 87° to the line to its nearest atom, an H", "isotope": "14N", "quadrupole_coupling_size_MHz": 3.05, "highest_NQR_line_MHz": 2.79}, "N8": {"Vzz_1e21_V_per_m2": -7.87, "asymmetry": 0.41, "Vzz_axis": "at 41° to its shortest bond (to C)", "isotope": "14N", "quadrupole_coupling_size_MHz": 3.89, "highest_NQR_line_MHz": 3.32}, "N9": {"Vzz_1e21_V_per_m2": -8.75, "asymmetry": 0.54, "Vzz_axis": "at 54° to its shortest bond (to N)", "isotope": "14N", "quadrupole_coupling_size_MHz": 4.32, "highest_NQR_line_MHz": 3.82}, "N10": {"Vzz_1e21_V_per_m2": -1.5, "asymmetry": 0.31, "Vzz_axis": "at 63° to its shortest bond (to O)", "isotope": "14N", "quadrupole_coupling_size_MHz": 0.739, "highest_NQR_line_MHz": 0.612}, "N11": {"Vzz_1e21_V_per_m2": -8.07, "asymmetry": 0.38, "Vzz_axis": "at 41° to its shortest bond (to C)", "isotope": "14N", "quadrupole_coupling_size_MHz": 3.99, "highest_NQR_line_MHz": 3.37}}}, "structure": {"cell": {"a": 6.992, "b": 7.202, "c": 8.709, "alpha": 68.28, "beta": 86.98, "gamma": 78.79}, "sites": [["C", "2i", 0.028, 0.286, 0.3382], ["C", "2i", 0.4455, 0.1443, 0.8006], ["H", "2i", 0.0012, 0.7526, 0.937], ["H", "2i", 0.111, 0.9475, 0.6374], ["H", "2i", 0.2074, 0.8525, 0.8915], ["H", "2i", 0.2191, 0.5999, 0.9271], ["H", "2i", 0.3278, 0.5569, 0.2917], ["O", "2i", 0.2964, 0.883, 0.3636], ["O", "2i", 0.4909, 0.1012, 0.3093], ["N", "2i", 0.095, 0.2258, 0.4952], ["N", "2i", 0.109, 0.4356, 0.2335], ["N", "2i", 0.1129, 0.7953, 0.7041], ["N", "2i", 0.135, 0.7454, 0.8772], ["N", "2i", 0.234, 0.2075, 0.9612], ["N", "2i", 0.2224, 0.3411, 0.489], ["N", "2i", 0.2264, 0.4626, 0.3358], ["N", "2i", 0.2947, 0.0769, 0.8862], ["N", "2i", 0.3455, 0.3467, 0.9201], ["N", "2i", 0.4391, 0.9536, 0.2989], ["N", "2i", 0.4818, 0.309, 0.8184]], "relaxed_in": "r²SCAN+rVV10", "starting_structure": "a measured one from the Crystallography Open Database"}, "ground_state": {"method": "r²SCAN+rVV10", "program": "dft", "energy_above_hull_meV_per_atom": 477, "magnetic_order": "none"}, "notes_on_the_results": {"notes": ["By Löwdin's projections, N3's p orbital along the axis of Vzz holds 1.72 electrons, and the two across it 1.13 each on average; N6's p orbital along the axis of Vzz holds 1.49 electrons, and the two across it 1.05 each on average; N9's p orbital along the axis of Vzz holds 1.46 electrons, and the two across it 1.07 each on average. These counts move charge from anions to cations, so they compare only between sites with like neighbours, and to about 0.03 electron. In our tests such counts followed large changes of a gradient, but not always those of about 10%.", "Where the asymmetry is near 1, Vzz's sign and axis say little."]}, "run_times": {"this_property": ["r²SCAN+rVV10 single point with electric field gradients (40 atoms, 100 k-points): 20 s on 16 vCPUs (AMD EPYC).", "r²SCAN+rVV10 single point (40 atoms, 100 k-points): 28 s on 16 vCPUs (AMD EPYC).", "Together these used 13 vCPU-minutes."]}}